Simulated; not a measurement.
{"formula": "Ru3Rh6Pt2", "space_group": "P-1", "property": "electric field gradients and quadrupole couplings", "method": {"name": "r²SCAN", "program": "dft", "known_error": "These runs use's own PAW data, which differ from the ground state's."}, "notes": ["The gradients are for atoms at rest. Vzz is the tensor's principal value of largest size. A coupling is the size of eQVzz/h, for the isotope's tabulated quadrupole moment Q (Stone, IAEA, INDC(NDS)-0833, 2021). A site's number counts its element's sites in the structure's order.", "Spin–orbit coupling is left out, which can move the gradients at and beside Pt. In our tests it moved some heavy elements' by next to nothing, and Bi's in Bi₂Se₃ by over half.", "We haven't compared a gradient at Pt with measurement, so the known error doesn't cover it."], "caution": "Some of these results are doubtful; see the notes after them.", "values": {"sites": {"Ru1": {"Vzz_1e21_V_per_m2": 1.52, "asymmetry": 0.3, "isotope": "101Ru", "quadrupole_coupling_size_MHz": 16.9, "highest_NQR_line_MHz": 4.97}, "Ru2": {"Vzz_1e21_V_per_m2": -0.94, "asymmetry": 0.61, "isotope": "101Ru", "quadrupole_coupling_size_MHz": 10.4, "highest_NQR_line_MHz": 2.94}, "Rh1": {"Vzz_1e21_V_per_m2": -1.73, "asymmetry": 0.68}, "Rh2": {"Vzz_1e21_V_per_m2": -1.07, "asymmetry": 0.87}, "Rh3": {"Vzz_1e21_V_per_m2": 1.35, "asymmetry": 0.18}, "Pt": {"Vzz_1e21_V_per_m2": -0.99, "asymmetry": 0.93, "Vzz_axis": "at 30° to its shortest bond (to Rh)"}}}, "structure": {"cell": {"a": 4.674, "b": 6.046, "c": 6.043, "alpha": 107.63, "beta": 104.98, "gamma": 97.44}, "sites": [["Ru", "1a", 0, 0, 0], ["Ru", "2i", 0.3669, 0.2808, 0.4519], ["Rh", "2i", 0.1824, 0.6416, 0.7278], ["Rh", "2i", 0.2775, 0.4531, 0.0953], ["Rh", "2i", 0.4579, 0.0891, 0.8205], ["Pt", "2i", 0.0905, 0.8173, 0.3617]], "relaxed_in": "r²SCAN", "starting_structure": "a calculated one from the Alexandria database"}, "ground_state": {"method": "r²SCAN", "program": "dft", "energy_above_hull_meV_per_atom": 29, "magnetic_order": "none"}, "notes_on_the_results": {"notes": ["At Pt, a coarser mesh of k-points changes the gradient by 18%.", "By Löwdin's projections in the DFT code, Pt's d orbitals hold 8.83 electrons, and dxy + dx²−y² − (dxz + dyz)/2 − dz² is 0.00, with z along the axis of Vzz. These counts move charge from anions to cations, so they compare only between sites with like neighbours, and to about 0.03 electron. A positive imbalance makes Vzz more positive, but uneven p orbitals, which aren't counted, often outweigh it.", "The gradient at Pt is what is left of large parts that cancel.", "At Ru1, Ru2, Rh1, Rh2 and Rh3, a coarser mesh of k-points may change the gradient by up to a quarter, or by 0.04 × 10²¹ V/m² where it is small.", "Where the asymmetry is near 1, Vzz's sign and axis say little."]}, "run_times": {"this_property": ["r²SCAN single point with electric field gradients (11 atoms, 1,296 k-points): 1.8 min on 16 vCPUs (Intel Xeon).", "r²SCAN single point with electric field gradients on a coarser k-mesh as a check (11 atoms, 616 k-points): 73 s on 4 vCPUs (Intel Xeon).", "r²SCAN single point (11 atoms, 616 k-points): 58 s on 16 vCPUs (Intel Xeon).", "Together these used 49 vCPU-minutes."]}}